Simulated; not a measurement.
{"formula": "ScPd2Au8", "space_group": "C2/m", "property": "plasma frequency and Fermi velocity", "method": {"name": "r²SCAN", "program": "The DFT code and BoltzTraP2 26.3.1", "known_error": "In our tests on 28 metals, its plasma frequencies missed the measured ones by 13% in the median and were mostly too high, most of all in the magnets Fe and FeSn, at 1.7 and 2.6 times the measured."}, "notes": ["BoltzTraP2 interpolated the bands from 2570 irreducible k-points. The sums over the Fermi surface are at 300 K, without spin–orbit coupling. The plasma frequency is Drude's, unscreened. All electrons are taken to have one mean free path λ, which isn't calculated. Correlations that make electrons heavier are left out."], "structure": {"cell": {"a": 14.797, "b": 4.068, "c": 6.474, "beta": 104.8}, "sites": [["Sc", "2a", 0, 0, 0], ["Pd", "4i", 0.2752, 0, 0.3674], ["Au", "4i", 0.094, 0, 0.45], ["Au", "4i", 0.1819, 0, 0.9119], ["Au", "4i", 0.362, 0, 0.8143], ["Au", "4i", 0.4532, 0, 0.2714]], "relaxed_in": "r²SCAN", "starting_structure": "a calculated one from the Alexandria database"}, "values": {"plasma_frequency_eV": 4.42, "rms_fermi_velocity_1e5_m_per_s": 5.71, "resistivity_times_mean_free_path_1e-16_ohm_m2": 15.3, "lowest_plasma_frequency_eV": 4.08, "highest_plasma_frequency_eV": 4.66, "resistivity_times_mean_free_path_along_best_axis_1e-16_ohm_m2": 13.5, "resistivity_times_mean_free_path_along_worst_axis_1e-16_ohm_m2": 18.5}, "ground_state": {"method": "r²SCAN", "program": "dft", "energy_above_hull_meV_per_atom": 23, "magnetic_order": "none"}, "notes_on_the_results": {"notes": ["The plasma frequency is 4.66 eV along b, 4.51 at 2° from c and 4.08 at 2° from the normal to the bc plane, with a root mean square of 4.42. On their own k-mesh, these sums have 0.39 states per eV and atom at the Fermi level.", "The resistivity times λ is 13.5 × 10⁻¹⁶ Ω m² along b, 14.8 at 15° from c and 18.5 at 15° from the normal to the bc plane, with a harmonic mean of 15.3."]}, "run_times": {"this_property": ["r²SCAN single point with band energies, 9 runs (11 atoms, 240 k-points): from 14 s (bands at 121 k-points) to 30 s (bands at 896 k-points) on 16 vCPUs (AMD EPYC), summing to 3.4 min.", "BoltzTraP2, band interpolation and Boltzmann transport, 4 runs (11 atoms, 5 bands): from 4 s (121 irreducible k-points) to 36 s (2,570 irreducible k-points) on 4 vCPUs (AMD EPYC), summing to 52 s.", "Together these used 58 vCPU-minutes."]}}